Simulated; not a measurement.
{"formula": "Sr3Zn2", "space_group": "R-3c", "property": "relaxed structure and formation energy", "method": {"name": "r²SCAN", "program": "dft", "known_error": "On alloys and other crystals with few anions or none in our tests, it missed measured formation enthalpies by 0.05 eV per atom and volumes by 1.5% on average. Its competing phases and elements may have used any of our builds. Put on one zero, their energies agreed within 0.13 meV per atom in nine of ten, but about one magnetic run in fifty ended in another state."}, "notes": ["A learned potential took the relaxation's first steps, and DFT finished it. No distortion of lower symmetry was looked for, except any that an order of spins or orbitals brings, so the crystal may be unstable against one.", "The hull is built from a list of measured and predicted phases of these elements, in the same method. Most of those were relaxed by a learned potential and then loosely by DFT, which in a few left the potential's cell as it was.", "The states at the Fermi level are averaged over about 0.1 eV.", "The formation energy is relative to fcc Sr (ferromagnetic in r²SCAN, unlike the real metal; the moments lower that metal by about 8 meV per Sr atom) and hcp Zn."], "caution": "Some of these results are doubtful; see the notes after them.", "structure": {"cell": {"a": 7.921, "c": 20.841}, "sites": [["Sr", "18e", 0.3836, 0, 0.25], ["Zn", "12c", 0, 0, 0.1914]], "relaxed_in": "r²SCAN", "before_relaxation": {"source": "a calculated one from the Alexandria database", "space_group": "R-3c", "cell": {"a": 7.943, "c": 20.958}, "sites": [["Sr", "18e", 0.3864, 0, 0.25], ["Zn", "12c", 0, 0, 0.1898]]}}, "values": {"formation_energy_eV_per_atom": -0.105, "energy_above_hull_meV_per_atom": 56, "cohesive_energy_eV_per_atom": 1.77, "band_gap_eV": 0.0, "states_at_fermi_level_per_eV_per_atom": 0.56, "unenhanced_sommerfeld_coefficient_mJ_per_K2_per_mol_of_atoms": 1.33, "density_g_per_cm3": 3.46, "volume_Å3_per_atom": 37.75, "magnetic_order": "ferromagnetic", "kind_of_order_is_decided_in_this_method": true, "net_moment_μB_per_formula_unit": 0.27, "dimensions_of_bonding": 3, "is_polar": false, "nearest_neighbours_Å": {"Zn–Zn": 2.44, "Sr–Zn": 3.28}, "neighbours": {"Sr": "4 Zn (2 at 3.28 and 2 at 3.34 Å)", "Zn": "1 Zn at 2.44 Å and 6 Sr (3 at 3.28 and 3 at 3.34 Å)"}, "lowest_mixture_of_other_formulas": [{"formula": "SrZn", "space_group": "Pnma", "share_of_atoms": 0.8, "formation_energy_eV_per_atom": -0.201, "structure_is_from": "the Materials Project"}, {"formula": "Sr", "share_of_atoms": 0.2}], "energy_above_that_mixture_meV_per_atom": 56}, "notes_on_the_results": {"notes": ["Another structure of this formula, one built by analogy with a form of Sr₃Hg₂, in space group P4/mbm, lies 30 meV per atom below the crystal. That structure has a formation energy of −0.135 eV per atom and 35.2 Å³ per atom, and is listed with 10 atoms in its primitive cell. On its own mesh of k-points, that structure's gap is zero in r²SCAN.", "DFT often gives a metal weak moments that the real one lacks, so this one's may not be real."]}, "run_times": {"relaxation_and_ground_state": ["The learned potential PET-MAD, first guess at the structure, which DFT may not use (10 atoms): 16 s on 4 vCPUs (AMD EPYC).", "r²SCAN single point, 6 runs (10 atoms): from 14 s (108 k-points, light settings) to 1.8 min (108 k-points, spin-polarised, light settings) on 4 vCPUs (Intel Xeon), summing to 4.9 min.", "r²SCAN single point, 4 runs (spin-polarised, light settings): from 18 s (10 atoms, 108 k-points) to 42 s (20 atoms, 54 k-points) on 16 vCPUs (Intel Xeon), summing to 2.0 min.", "r²SCAN relaxation, 5 runs (10 atoms): from 7 s (320 k-points, 2 steps) to 30 s (320 k-points, spin-polarised, 3 steps) on 16 vCPUs (Intel Xeon), summing to 94 s.", "r²SCAN single point with band energies (10 atoms, 320 k-points, bands at 90 k-points, spin-polarised): 49 s on 16 vCPUs (Intel Xeon).", "Together these used 91 vCPU-minutes."]}}